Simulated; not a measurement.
{"formula": "VMoSb4", "space_group": "Cm", "property": "Mössbauer parameters", "of": {"nucleus": "121Sb"}, "method": {"name": "r²SCAN", "program": "dft", "known_error": "In our tests its isomer shifts missed 16 measured ones by 0.5 mm/s on average, and its quadrupole couplings missed 83 measured ones of various elements, three of them Sb's, by 10% in the median."}, "notes": ["The parameters are for atoms at rest. Velocities are for the γ ray of 37.13 keV. The coupling is eQVzz, for the ground level's tabulated quadrupole moment Q of −543 mb (Stone, IAEA, INDC(NDS)-0833, 2021). A site's number counts its element's sites in the structure's order.", "The hyperfine field rests on the calculated magnetic order, leaves out its orbital and dipolar parts, and isn't given as a value. At Sb in Pd₂MnSb it was 15% too large (Phys. Rev. C 13, OSTI 7362589).", "The isomer shift is against InSb, from the density at the nucleus by a straight line that is fitted to the measured shifts of 16 sites. In our tests that line put InSb itself at +0.47 mm/s, and not at zero. How well it ranks similar crystals hasn't been tested.", "Spin–orbit coupling is left out, which can move the gradients at and beside Sb. In our tests it moved some heavy elements' by next to nothing, and Bi's in Bi₂Se₃ by over half.", "The gradients are those of the magnetic state, whose order, uneven filling of the orbitals or slight distortion can give a site a gradient or an asymmetry that the structure's symmetry forbids.", "The remaining notes are on the crystal's structure and ground state.", "r²SCAN can give a metal moments that are too large, or that the real one lacks, and can choose the wrong order."], "structure": {"cell": {"a": 10.133, "b": 3.582, "c": 8.223, "beta": 120.46}, "sites": [["V", "2a", 0, 0, 0], ["Mo", "2a", 0.3086, 0, 0.3921], ["Sb", "2a", 0.0058, 0, 0.6617], ["Sb", "2a", 0.3063, 0, 0.7371], ["Sb", "2a", 0.5601, 0, 0.3028], ["Sb", "2a", 0.7511, 0, 0.0928]], "relaxed_in": "r²SCAN", "starting_structure": "a guess, made by putting other elements into another crystal's structure, and relaxing or resizing it with learned potentials"}, "values": {"sites": {"Sb1": {"isomer_shift_mm_per_s": -0.13, "quadrupole_coupling_mm_per_s": 9.5, "Vzz_1e21_V_per_m2": -21.7, "asymmetry": 0.37, "Vzz_axis": "at 46° to its shortest bond (to Mo)", "contact_hyperfine_field_T": null}, "Sb2": {"isomer_shift_mm_per_s": -0.16, "quadrupole_coupling_mm_per_s": -8.5, "Vzz_1e21_V_per_m2": 19.4, "asymmetry": 0.74, "Vzz_axis": "at 78° to its shortest bond (to V)", "contact_hyperfine_field_T": null}, "Sb3": {"isomer_shift_mm_per_s": 0.04, "quadrupole_coupling_mm_per_s": 3.64, "Vzz_1e21_V_per_m2": -8.31, "asymmetry": 0.35, "Vzz_axis": "at 39° to its shortest bond (to V)", "contact_hyperfine_field_T": null}, "Sb4": {"isomer_shift_mm_per_s": -0.41, "quadrupole_coupling_mm_per_s": 3.48, "Vzz_1e21_V_per_m2": -7.93, "asymmetry": 0.57, "Vzz_axis": "at 46° to its shortest bond (to Mo)", "contact_hyperfine_field_T": null}}, "mean_isomer_shift_mm_per_s": -0.16}, "ground_state": {"method": "r²SCAN", "program": "dft", "energy_above_hull_meV_per_atom": 35, "magnetic_order": "antiferromagnetic"}, "notes_on_the_results": {"notes": ["At Sb1 the calculation gives a contact hyperfine field of size 5.9 T.", "At Sb2 the calculation gives a contact hyperfine field of size 16.9 T.", "At Sb3 the calculation gives a contact hyperfine field of size 13.1 T.", "At Sb4 the calculation gives a contact hyperfine field of size 5.7 T.", "By Löwdin's projections, Sb1's valence shell holds 1.61 s and 3.28 p electrons, of which the p orbital along the axis of Vzz holds 1.25 electrons, and the two across it 1.02 each on average; Sb2's valence shell holds 1.63 s and 3.36 p electrons, of which the p orbital along the axis of Vzz holds 0.97 electrons, and the two across it 1.19 each on average; Sb3's valence shell holds 1.65 s and 3.36 p electrons, of which the p orbital along the axis of Vzz holds 1.19 electrons, and the two across it 1.08 each on average. These counts move charge from anions to cations, so they compare only between sites with like neighbours, and to about 0.03 electron. In our tests such counts followed large changes of a gradient, but not always those of about 10%. In a few test crystals an s electron was worth about −19 mm/s of shift, and a p electron +1."]}, "run_times": {"this_property": ["r²SCAN single point with electric field gradients, 2 runs (12 atoms, spin-polarised): 1.7 min (350 k-points) and 4.1 min (720 k-points) on 16 vCPUs (AMD EPYC).", "r²SCAN single point (12 atoms, 400 k-points, spin-polarised): 2.8 min on 16 vCPUs (AMD EPYC).", "Together these used 2.3 vCPU-hours."]}}